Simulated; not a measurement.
{"formula": "MnFe3Co4", "space_group": "Im-3m", "property": "plasma frequency and Fermi velocity", "method": {"name": "r²SCAN", "program": "The DFT code and BoltzTraP2 26.3.1", "known_error": "In our tests on 28 metals, its plasma frequencies missed the measured ones by 13% in the median and were mostly too high, most of all in the magnets Fe and FeSn, at 1.7 and 2.6 times the measured."}, "notes": ["BoltzTraP2 interpolated the bands from 84 irreducible k-points. The sums over the Fermi surface are at 300 K, without spin–orbit coupling. The plasma frequency is Drude's, unscreened. All electrons are taken to have one mean free path λ, which isn't calculated. Correlations that make electrons heavier are left out.", "These are the figures of the magnetic order that is given, and can change much with that order.", "The remaining notes are on the crystal's structure and ground state.", "r²SCAN can give a metal moments that are too large, or that the real one lacks, and can choose the wrong order."], "values": {"plasma_frequency_eV": 5.55, "rms_fermi_velocity_1e5_m_per_s": 8.82, "resistivity_times_mean_free_path_1e-16_ohm_m2": 14.9, "spin_polarisation_of_current_percent": 93}, "structure": {"cell": {"a": 5.688}, "sites": [["Mn", "2a", 0, 0, 0], ["Fe", "6b", 0, 0.5, 0.5], ["Co", "8c", 0.25, 0.25, 0.25]], "relaxed_in": "r²SCAN", "starting_structure": "a calculated one, made by putting other elements into a structure from the Materials Project or the Crystallography Open Database and relaxing it with the learned potential PET-OMat"}, "ground_state": {"method": "r²SCAN", "program": "dft", "energy_above_hull_meV_per_atom": 0, "magnetic_order": "ferromagnetic"}, "notes_on_the_results": {"notes": ["The mean plasma frequency is 5.45 eV for the majority spin and 1.06 eV for the minority spin, which add in squares. In these sums the two spins have 0.14 and 0.03 states per eV and atom, with root-mean-square velocities of 9.50 and 4.09 × 10⁵ m/s. With one relaxation time, the current's spin polarisation is 93%, in favour of the majority spin."]}, "run_times": {"this_property": ["r²SCAN single point with band energies, 2 runs (8 atoms, 10×10×10 k-mesh, spin-polarised): 18 s (bands at 47 k-points) and 22 s (bands at 84 k-points) on 4 vCPUs (AMD EPYC).", "r²SCAN single point with band energies (8 atoms, 10×10×10 k-mesh, bands at 320 k-points, spin-polarised): 18 s on 16 vCPUs (AMD EPYC).", "BoltzTraP2, band interpolation and Boltzmann transport, 2 runs (8 atoms, 18 bands): 19 s (47 irreducible k-points) and 26 s (84 irreducible k-points) on 4 vCPUs (AMD EPYC).", "Together these used 10 vCPU-minutes."]}}